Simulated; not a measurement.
{"formula": "La2O3", "space_group": "Ia-3", "property": "a dopant's or impurity's charge states, levels and formation energy", "of": {"defect": "Ta on La's site", "site": ["La", "24d", 0.2789, 0, 0.25]}, "series": ["Guests on La's site in La2O3 (Ia-3)", "Ta on La's site in different crystals"], "results": {"r²SCAN": {"method": {"name": "r²SCAN supercell at one k-point, searched from several starting structures in PBEsol, corrected for its size, and set against HSE06's band edges, with the energies of the states that are stable or nearly so from a larger supercell of 160 atoms", "program": "VASP 6.6.1 for the supercells and the alignment of the band edges, and our DFT code for the host's permittivities, gap in HSE06 and competing phases, with our own scripts for the search, the relaxations and the size correction", "known_error": "As it's run here, against 33 measured levels of 4d and 5d metals on a site (21 in Si or Ge), this method was 0.18 eV off on average, or 14% of the gap (35% at worst), and mostly too high, where guessing mid-gap is 26% off. Any that it didn't find in the gap (5) count as at its edge. That passed our mark. The tests of the method as it's run here weren't blind: the calculation, and our rules for which values count, were refined after results on those cases had been seen, though nothing was fitted to them. Formation energies were checked only for 8 interstitial 3d metals in Si, and were 0.43 eV (16%) from measured ones on average, and mostly too low.", "formation_energies": "They are VASP's, all lowered by 0.22 eV, which is our DFT code's difference from it on single points at a charge of +2, each with its own elements. That is because VASP's PAW files here are lighter."}, "values": {"host_band_gap_in_HSE06_eV": 4.92, "stable_charges": [2, 1], "further_charges_may_be_stable": true, "transition_levels": [{"charges": "+2/+1", "above_valence_band_eV": null, "below_conduction_band_eV": null}], "formation_energy_with_fermi_level_at_valence_band_top_eV": {"+2": -6.2, "+1": null}, "formation_energy_with_fermi_level_in_mid_gap_eV": -1.28, "growth_for_these_energies": {"favours_the_defect": "most", "chemical_potentials_from_elements_at_0_K_eV": {"Ta": 0.0, "La": -1.67}, "in_equilibrium_with": ["elemental Ta", "solid La₃TaO₇ from the Materials Project"]}, "unpaired_electrons": {"+2": 0, "+1": 1}}, "bader_charges": {"method": "Bader's partition of r²SCAN's density in our DFT code, on VASP's structures and spins, in units of e. They are usually much smaller than formal charges.", "by_the_cell's_charge": {"+2": {"guest": 2.97, "atom_that_it_replaces": 2.1, "nearest_neighbours": [{"element": "O", "count": 6, "mean_charge": -1.36, "in_the_perfect_crystal": -1.4}]}, "0": {"guest": 1.94, "atom_that_it_replaces": 2.1, "nearest_neighbours": [{"element": "O", "count": 4, "mean_charge": -1.38, "in_the_perfect_crystal": -1.4}]}}}, "second_code": {"method": "Our DFT code repeated the stable states in r²SCAN as single points on VASP's structures and spins, with its own PAW files and its own energies of the elements. It then searched each for a lower electronic state, with the spin free and the atoms held. The structures, the band edges, any change in a larger supercell and any hydrogen-like estimate are taken from the first calculation, so those aren't checked. For a localised carrier only the closed shell at its structure was repeated, since its energy is taken from that.", "formation_energy_from_the_elements_in_mid_gap": {"dft_eV": 0.4, "difference_as_percent": -35.5}, "search_by_charge": {"+2": "It found no state more than 0.05 eV lower.", "0": "It found no state more than 0.05 eV lower."}}}, "HSE06": {"method": {"name": "HSE06 supercell at one k-point, with the atoms relaxed from where r²SCAN left them after a search in PBEsol, and corrected for its size, with r²SCAN's changes of energy in a larger supercell of 160 atoms", "program": "Our DFT code, after the semilocal runs in VASP 6.6.1, with our own scripts for the search, the relaxations and the size correction", "known_error": "As it's run here, against 33 measured levels of 4d and 5d metals on a site (21 in Si or Ge), this method was 0.12 eV off on average, or 10% of the gap (32% at worst), and mostly too high, where guessing mid-gap is 26% off. Any that it didn't find in the gap (6) count as at its edge. That passed our mark. The tests of the method as it's run here weren't blind: the calculation, and our rules for which values count, were refined after results on those cases had been seen, though nothing was fitted to them."}, "values": {"host_band_gap_eV": 4.94, "stable_charges": null, "transition_levels": [{"charges": "+2/0", "above_valence_band_eV": null, "below_conduction_band_eV": null}]}}, "DD-RSH-CAM": {"method": {"name": "DD-RSH-CAM supercell at one k-point, with the atoms relaxed from where r²SCAN left them after a search in PBEsol, and corrected for its size, with r²SCAN's changes of energy in a larger supercell of 160 atoms", "program": "Our DFT code, after the semilocal runs in VASP 6.6.1, with our own scripts for the search, the relaxations and the size correction", "known_error": "As it's run here, against 31 measured levels of 4d and 5d metals on a site (21 in Si or Ge), this method was 0.17 eV off on average, or 13% of the gap (32% at worst), and mostly too high, where guessing mid-gap is 25% off. Any that it didn't find in the gap (6) count as at its edge. That passed our mark. It gave no value for 2 more. The tests of the method as it's run here weren't blind: the calculation, and our rules for which values count, were refined after results on those cases had been seen, though nothing was fitted to them."}, "values": {"host_band_gap_eV": 6.22, "stable_charges": null, "transition_levels": [{"charges": "+2/0", "above_valence_band_eV": null, "below_conduction_band_eV": null}]}}}, "formation_energy_from_the_elements_in_mid_gap": {"about": "The guest comes from its element at 0 K, and any atom that it replaces returns to its own, so no compound limits their chemical potentials. The Fermi level is in the middle of HSE06's gap, and each method has its own lowest charge there. The elements have r²SCAN's structures and magnetic orders in each method, but for weak moments and moves worth under 0.05 eV, and any change that r²SCAN found in a larger supercell is added in each. Unless it's noted otherwise, the r²SCAN and rev-vdW-DF2 values are VASP's, shifted by our DFT code's difference from it on single points in r²SCAN. The HSE06 value comes from the same code and supercells as its levels, with no dispersion forces. The rev-vdW-DF2 value comes from single points in VASP on r²SCAN's structures and spins, at each charge within 0.5 eV of the lowest in r²SCAN. HSE06's and rev-vdW-DF2's formation energies haven't been checked against measurements. HSE06's value rests on elemental La and Ta, and a hybrid is poorly suited to a metal with partly filled d bands. The shift of VASP's values is 0.22 eV downwards.", "r²SCAN": {"program": "VASP, shifted towards our DFT code", "charge": 2, "energy_eV": 0.4}, "HSE06": {"program": "our DFT code", "charge": 2, "energy_eV": 0.4, "by_charge_with_fermi_level_at_valence_band_top_eV": {"+2": -4.54}}, "rev-vdW-DF2": {"program": "VASP, shifted towards our DFT code", "charge": 2, "energy_eV": 0.77}, "agreement": {"on_the_sign": "they agree", "spread_eV": 0.37, "spread_as_percent_of_the_mean_size": 71}}, "explaining_quantities": {"about": "These are for the first supercell, and the charges that came out stable, except those whose energy is only an estimate. Each functional relaxes from the last one's structure, and stops once it's predicted to gain under 8 meV more (16 in r²SCAN, after its first step), so distances may be a few hundredths of an Å off its own minimum, or still the last one's. One k-point can split bonds that should be equal, by as much as 6% for a soft centre in a narrow gap, and so a splitting of that size doesn't show a real distortion. A guest's move off its site may be false too. Orbitals are Kohn–Sham ones at the supercell's one k-point, which misses the band edges, and count from that functional's own valence-band top with no correction for the cell's charge, so they aren't transition levels. The nearest atoms needn't all be bonded.", "host_band_edges_on_r²SCAN's_structure_with_the_mean_potentials_aligned": {"r²SCAN": {"valence_band_top_eV": 0.0, "conduction_band_bottom_eV": 3.9}, "HSE06": {"valence_band_top_eV": -0.68, "conduction_band_bottom_eV": 4.25}}, "host_static_permittivity_in_r²SCAN_principal_values": [17.3, 17.3, 17.3], "r²SCAN": {"moments_and_shares": "within VASP's atomic spheres", "nearest_atoms_of_the_replaced_atom_Å": {"O": [2.42, 2.42, 2.42, 2.42, 2.5, 2.5]}, "by_charge": {"+2": {"nearest_atoms_Å": {"O": [1.99, 1.99, 1.99, 1.99, 2.2, 2.2]}, "guest_off_its_site_Å": 0.03, "largest_move_of_a_host_atom_Å": 0.46, "the_cell's_moment_μB": 0, "highest_filled_orbital": {"eV": -0.1, "percent_on_the_guest": 0}, "lowest_empty_orbital": {"eV": 4.07, "percent_on_the_guest": 8}}, "+1": {"is_settled": false, "nearest_atoms_Å": {"O": [1.96, 2.0, 2.0, 2.0, 2.16, 2.21]}, "guest_off_its_site_Å": 0.04, "largest_move_of_a_host_atom_Å": 0.51, "percent_of_the_trapped_carrier_on_the_guest": 1}, "0": {"is_settled": false, "nearest_atoms_Å": {"O": [1.93, 1.96, 1.98, 2.06, 3.51], "La": [3.59]}, "guest_off_its_site_Å": 0.76, "largest_move_of_a_host_atom_Å": 0.55, "the_cell's_moment_μB": 0, "highest_filled_orbital": {"eV": 2.36, "percent_on_the_guest": 68}, "lowest_empty_orbital": {"eV": 4.15, "percent_on_the_guest": 2}}}}, "HSE06": {"moments_and_shares": "Hirshfeld's and Voronoi's, in our DFT code", "nearest_atoms_of_the_replaced_atom_Å": {"O": [2.42, 2.42, 2.42, 2.43, 2.5, 2.5]}, "by_charge": {"+2": {"is_settled": false, "nearest_atoms_Å": {"O": [1.98, 1.98, 1.99, 1.99, 2.19, 2.2]}, "guest_off_its_site_Å": 0.05, "largest_move_of_a_host_atom_Å": 0.48, "the_cell's_moment_μB": 0, "highest_filled_orbital": {"eV": -0.09, "percent_on_the_guest": 0}, "lowest_empty_orbital": {"eV": 5.17, "percent_on_the_guest": 2}}, "0": {"is_settled": false, "nearest_atoms_Å": {"O": [1.92, 1.95, 1.97, 2.05, 3.54], "La": [3.56]}, "guest_off_its_site_Å": 0.8, "largest_move_of_a_host_atom_Å": 0.56, "the_cell's_moment_μB": 0, "highest_filled_orbital": {"eV": 2.77, "percent_on_the_guest": 54}, "lowest_empty_orbital": {"eV": 5.23, "percent_on_the_guest": 2}}}}, "DD-RSH-CAM": {"moments_and_shares": "Hirshfeld's and Voronoi's, in our DFT code", "nearest_atoms_of_the_replaced_atom_Å": {"O": [2.41, 2.41, 2.43, 2.43, 2.49, 2.49]}, "by_charge": {"+2": {"is_settled": false, "nearest_atoms_Å": {"O": [1.97, 1.97, 1.97, 1.97, 2.19, 2.19]}, "guest_off_its_site_Å": 0.05, "largest_move_of_a_host_atom_Å": 0.49, "the_cell's_moment_μB": 0, "highest_filled_orbital": {"eV": -0.08, "percent_on_the_guest": 0}, "lowest_empty_orbital": {"eV": 6.47, "percent_on_the_guest": 1}}, "0": {"is_settled": false, "nearest_atoms_Å": {"O": [1.91, 1.94, 1.95, 2.04, 3.56], "La": [3.56]}, "guest_off_its_site_Å": 0.82, "largest_move_of_a_host_atom_Å": 0.59, "the_cell's_moment_μB": 0, "highest_filled_orbital": {"eV": 3.2, "percent_on_the_guest": 55}, "lowest_empty_orbital": {"eV": 6.53, "percent_on_the_guest": 1}}}}}, "structure": {"host": {"relaxed_in": "r²SCAN", "relaxed_by": "our DFT code", "cell": {"a": 11.379}, "sites": [["La", "8a", 0, 0, 0], ["La", "24d", 0.2789, 0, 0.25], ["O", "48e", 0.102, 0.1393, 0.6285]], "starting_structure": "a calculated one from the Materials Project"}, "defect_in_r²SCAN": {"supercell_vectors_Å": [[0.0, 0.0, -11.379], [0.0, 11.379, 0.0], [11.379, 0.0, 0.0]], "the_16_nearest_atoms_from_the_guest_by_charge_Å": {"+2": [["O", -1.44, 0.93, 1.0], ["O", -1.44, -0.94, -1.0], ["O", 0.6, -1.28, 1.39], ["O", 0.6, 1.28, -1.4], ["O", 1.25, 1.34, 1.22], ["O", 1.25, -1.34, -1.22], ["La", -0.32, 2.46, 2.79], ["La", -0.32, -2.46, -2.79], ["La", 2.47, 2.83, -0.31], ["La", 2.49, -0.03, 2.83], ["La", 2.47, -2.83, 0.31], ["La", 2.49, 0.02, -2.83], ["La", -3.16, 0.07, -2.82], ["La", -3.17, -0.08, 2.82], ["La", -3.17, 2.83, 0.31], ["La", -3.18, -2.83, -0.31]], "+1, not settled": [["O", 0.56, -1.31, 1.36], ["O", -1.47, 0.94, 0.98], ["O", 0.61, 1.28, -1.41], ["O", -1.45, -0.94, -1.01], ["O", 1.22, 1.31, 1.21], ["O", 1.26, -1.35, -1.22], ["La", -0.31, 2.45, 2.79], ["La", -0.32, -2.47, -2.78], ["La", 2.47, 2.8, -0.3], ["La", 2.46, -2.84, 0.31], ["La", 2.5, 0.01, -2.83], ["La", 2.42, -0.12, 2.91], ["La", -3.15, 0.06, -2.82], ["La", -3.18, -0.09, 2.82], ["La", -0.4, 3.16, -2.82], ["La", -3.18, 2.82, 0.31]], "0, not settled": [["O", -1.0, -1.39, -0.88], ["O", -1.29, 0.39, 1.42], ["O", 1.2, 0.66, -1.42], ["O", 1.37, 0.83, 1.3], ["O", 2.04, -2.49, -1.39], ["La", -2.77, 2.22, 0.49], ["La", 0.03, 1.89, 3.07], ["La", -0.04, 2.55, -2.57], ["La", 2.89, 2.2, -0.13], ["O", 1.6, -2.36, 2.28], ["La", -2.75, -0.52, -2.63], ["La", 2.93, -0.7, -2.61], ["La", 0.16, -3.1, -2.61], ["O", -1.19, 0.88, -3.86], ["O", -1.72, 3.62, -1.16], ["La", 2.89, -0.66, 2.99]]}}}, "notes": {"on all the methods": ["Charges from +2 to 0 were calculated, in a supercell of 80 atoms whose images lie 11.4 Å apart. There, at one mean-value k-point, away from Γ, VASP relaxed 56 defect structures with PBEsol, and then, with r²SCAN, the best at each charge that the defect held. A relaxation stops, often at its first step in the second functional, once it is predicted to gain under 4 meV more in the first or 8 meV in the second (16 after its first step), and that gain is counted. One that runs out of steps may have up to 50 meV left. The size correction (after Kumagai and Oba) uses a static permittivity of 17.3. Of the structures in PBEsol, 28 began from random distortions on the reported site, at charges of +2, +1 and 0. Where PBEsol left other forms near the best there, the lowest few were relaxed in r²SCAN too. Last, four in PBEsol began from the best structure of a nearby charge. That stage found no clearly lower state that is counted. Each of two sites of La had its own search through the charges. The numbers here are for the site La2, on which the defect costs least in r²SCAN, to within 0.05 eV, at a charge of 0.", "The levels on the other site are only for information, and are from r²SCAN's energies in the first supercell, counted from HSE06's valence-band top. On La1 it costs as much in mid-gap, and has (+2/0) unsettled at 4.47 eV. So a lower state on another site may have been missed.", "Only the nearest neighbours are listed, so longer bonds may be left out.", "An element's sites are numbered in the order in which the structure lists them.", "Every value leaves out spin–orbit coupling, which in r²SCAN hardly changes the host's gap. It is strong in the 5d shell of Ta, so any level or spin that involves that shell is less sure.", "The host was relaxed with its symmetry kept. On a coarser k-mesh that both codes took, VASP's gap with the supercell's PAW files differs from our DFT code's in HSE06 by +0.018 eV (+0.4%), and in DD-RSH-CAM by −0.001 eV (+0.0%).", "DD-RSH-CAM's share of exact exchange comes from the electronic permittivity in r²SCAN, and wasn't made self-consistent. Fitted to the screening in the random-phase approximation on r²SCAN's bands, its inverse range is 1.35 Å⁻¹.", "The search can still miss a lower structure. In 91 settled defects of a random sample, twelve further random starting structures at each charge that they held lowered the least energy at some Fermi level by over 0.1 eV in 11, in r²SCAN's first supercell. The median of those falls was 0.4 eV (17% of the gap), and the largest 1.9 eV. Counting unstable charges too, 27 of 424 states fell by over 0.1 eV. This record's values include no such further random structures.", "To scale any error here, 0.1 eV is 2% of this crystal's gap in HSE06. The tests and other runs of ours that the methods' notes cite mostly used earlier builds of the programs."], "on r²SCAN": ["Aligned by the mean electrostatic potential, HSE06's valence-band top lies 0.67 eV below r²SCAN's, and its conduction-band bottom 0.35 eV above r²SCAN's, whose gap is 3.90 eV with the supercell's settings. Unless it is said below, a deep level stays put while those edges move, so its depth changes by that edge's shift.", "With r²SCAN, VASP also relaxed the states that are stable or nearly so in a larger supercell, of 160 atoms whose images lie 16.1 Å apart, and corrected them likewise. That changed their energies by +0.02 eV at +2, +0.05 eV at +1, +0.04 eV at +1 with the electron trapped and +0.06 eV at 0. The results include those changes, while the structures and the relaxation that follows a capture are the first cell's. Any other charge takes the change of the nearest one that was repeated without a trapped carrier. Counting from the valence-band top, the first cell alone gave (+2/+1) at 4.13 eV; (+1/0) at 4.23 eV. Not all of that is settled.", "At a charge of +2, it has 6 O at 1.99 to 2.20 Å, where La had 6 O at 2.42 to 2.50 Å. At a charge of 0, it has 4 O at 1.93 to 2.06 Å, where La had 6 O at 2.42 to 2.50 Å (of which 2 O are now 3.51 to 3.65 Å away), and lies 0.8 Å off the site. At a charge of +1 the defect has the localised electron. It is shared by two La, which close from 4.28 to 4.10 Å and hold 27% and 18% of its orbital.", "The following capture's numbers are only for information, and aren't settled, since the energy of one of its two charges isn't. At a charge of +1 the defect can capture a hole from the valence-band top, which frees 4.15 eV. The atoms then move, by 3.0 amu^½ Å in mass-weighted distance, and give 0.87 eV to phonons, so the emission peaks at 3.28 eV. Of that relaxation, 0.29 eV is the correction for the cell's size, mostly for the ions' polarisation beyond it. The motion and its forces are only those within the cell. By the forces that set off that motion, the phonons' mean energy is 46 meV, and so the Huang–Rhys factor is 19. That makes the band 0.47 eV wide at half its height in the cold, and 0.56 eV at 300 K. The two states' parabolas cross 3.1 eV up, which is the classical barrier to capture without light. Any error in HSE06's gap passes into these energies.", "Where Ta has a partly filled d or f shell, its levels are less sure, since r²SCAN misplaces such a shell. Much of the conduction-band bottom lies on La, whose 4f levels r²SCAN misplaces, so the defect's levels are less sure than usual. No run was made at a negative charge, since the search stops where PBEsol shows no level of the defect's own for more electrons, so such a state isn't ruled out.", "At a charge of +1 the electron settles on La, whose empty 4f levels r²SCAN puts too low, so that charge's energy and levels aren't settled. Whether a charge more negative than +1 is stable isn't known, since that turns on an energy that this method can't give.", "These numbers aren't settled, and are only for information. With the Fermi level at the valence-band top, the formation energy came out at −2.05 eV at a charge of +1 and 2.19 eV at 0. A localised carrier's energy is from an orbital of the distorted cell without it, and moves with its band edge from r²SCAN to HSE06. Counted from the valence-band top, the runs put the level (+2/+1) at 4.15 eV and the level (+1/0) at 4.25 eV.", "O₂ is taken as no richer than at 1000 K and 1 bar, and all else is at 0 K. With the Fermi level less than 3.10 eV above the valence-band top its energy is below zero, so it would form until it had pushed the Fermi level back.", "HSE06 often makes so wide a gap too narrow, by a few tenths of an eV or, in the widest, by over 2 eV, so levels may lie further from one edge or both than is given, and one just inside the true gap may be missed. The edges' error also passes into the formation energies of charged states, and of those with a shallow or localised carrier.", "The chemical potentials rest on energies at 0 K in r²SCAN, by our DFT code, of the elements, the host and any competing phases, each relaxed within its symmetry and searched for lower magnetic states in small cells. Those phases were picked from lists of known and predicted crystals by earlier calculations and learned potentials' estimates, so one may have been missed. Unmeasured cells that seem to be only the host with a little of the guest weren't counted."], "on HSE06": ["Our DFT code then relaxed the perfect cell and four of the defect's structures in HSE06, on the same lattice. The perfect cell's atoms moved by up to 0.01 Å, which gained 0.01 eV, and the defect's structures were given the same moves beforehand. The valence-band top and the gap of 4.94 eV are HSE06's by our DFT code for the crystal's own cell, whose atoms were relaxed likewise, but on a k-mesh and with its symmetry kept. That widened the gap by 0.02 eV.", "The study in r²SCAN has these doubts. At a charge of +1 the electron settles on La, whose empty 4f levels r²SCAN puts too low, so that charge's energy and levels aren't settled. Whether a charge more negative than +1 is stable isn't known, since that turns on an energy that this method can't give. The hybrid started only from its structures, so a level beside a charge of +1 isn't settled here either.", "At each structure's end our DFT code searched for a lower electronic state, with the net spin free. The atoms were held in that search, so it can miss a state that is lower only once they have moved. For the states that count it found none more than 0.03 eV lower.", "With r²SCAN, VASP also relaxed the states that are stable or nearly so in a larger supercell, of 160 atoms whose images lie 16.1 Å apart, and corrected them likewise. That changed their energies by +0.02 eV at +2, +0.04 eV at +1 and +0.06 eV at 0. HSE06 wasn't run in that cell, and its energies at those charges are given the same changes. Any other charge takes the change of the nearest one that was repeated without a trapped carrier. Where its own electron is spread and not trapped, that state takes the change of the one without it.", "As the Fermi level rises through the gap, the defect's charge seems to go from +2 to 0. (+2/0) isn't settled, and came out 4.22 eV above the valence-band top and 0.72 eV below the conduction-band bottom. It takes more than one electron at once (negative U), and there the charge +1 lies 0.12 eV higher. No negative state was found to be stable in the gap.", "Counting from the valence-band top, the study from r²SCAN's energies, in HSE06's gap of 4.92 eV on r²SCAN's structure, has (+2/+1) at 4.15 eV; (+1/0) at 4.25 eV. That study's energy at a charge of +1 isn't plain r²SCAN's, whose self-interaction tends to spread a carrier. The trapped electron's energy is taken from its orbital, as calculated in the same structure without that carrier. Not all of that study's levels are settled.", "At a charge of +2, it has 6 O at 1.98 to 2.20 Å, where La had 6 O at 2.42 to 2.50 Å. At a charge of 0, it has 4 O at 1.92 to 2.05 Å, where La had 6 O at 2.42 to 2.50 Å (of which 2 O are now 3.54 to 3.69 Å away), and lies 0.8 Å off the site.", "The defect's own relaxation in HSE06 gained 0.02 eV at +2, 0.02 eV at +1 and 0.02 eV at 0. With self-interaction taken out, the study in r²SCAN traps an electron 0.78 eV from the conduction-band bottom, at a charge of +1. Methods can differ by half an eV or more on such a carrier, even on one structure.", "The following capture's numbers are only for information, and aren't settled, since one of its two states isn't counted as stable. At a charge of 0 the defect can capture a hole from the valence-band top, which frees 4.10 eV. The atoms then move, by 13.4 amu^½ Å in mass-weighted distance, and give 1.61 eV to phonons, so the emission peaks at 2.49 eV. Of that relaxation, 0.35 eV is the correction for the cell's size, mostly for the ions' polarisation beyond it. The motion and its forces are only those within the cell. Any error in HSE06's gap passes into these energies. So this capture's relaxation probably includes a step from one well to another, which one pair of parabolas doesn't describe, and no phonon energy, Huang–Rhys factor, barrier or width is given. This capture is at the level (+1/0), 4.10 eV above the valence-band top and 0.84 eV below the conduction-band bottom. That isn't among the levels above, since the state at a charge of +1 misses being stable by 0.12 eV where it comes nearest. In that state, with one unpaired electron and 77% of the atoms' spin on four La, it has 6 O at 1.95 to 2.20 Å, where La had 6 O at 2.42 to 2.50 Å.", "Where Ta has a partly filled d or f shell, its levels are less sure, since its starting structures and spins come from semilocal functionals, and a hybrid too can misplace such a shell. Much of the conduction-band bottom lies on La, whose 4f levels r²SCAN misplaces, so the defect's levels are less sure than usual. No run was made at a negative charge, since the search stops where PBEsol shows no level of the defect's own for more electrons, so such a state isn't ruled out.", "HSE06 often makes so wide a gap too narrow, by a few tenths of an eV or, in the widest, by over 2 eV, so levels may lie further from one edge or both than is given, and one just inside the true gap may be missed."], "on DD-RSH-CAM": ["Our DFT code then relaxed the perfect cell and four of the defect's structures in DD-RSH-CAM, on the same lattice. The perfect cell's atoms moved by up to 0.01 Å, which gained 0.02 eV, and the defect's structures were given the same moves beforehand. The valence-band top and the gap of 6.22 eV are DD-RSH-CAM's by our DFT code for the crystal's own cell, whose atoms were relaxed likewise, but on a k-mesh and with its symmetry kept. That widened the gap by 0.03 eV. DD-RSH-CAM's share of exact exchange falls from 100% at short range to 25% at long range, which is the inverse of the crystal's electronic permittivity, and is half way between at 0.4 Å.", "The study in r²SCAN has these doubts. At a charge of +1 the electron settles on La, whose empty 4f levels r²SCAN puts too low, so that charge's energy and levels aren't settled. Whether a charge more negative than +1 is stable isn't known, since that turns on an energy that this method can't give. The hybrid started only from its structures, so a level beside a charge of +1 isn't settled here either.", "At each structure's end our DFT code searched for a lower electronic state, with the net spin free. The atoms were held in that search, so it can miss a state that is lower only once they have moved. For the states that count it found none more than 0.03 eV lower.", "With r²SCAN, VASP also relaxed the states that are stable or nearly so in a larger supercell, of 160 atoms whose images lie 16.1 Å apart, and corrected them likewise. That changed their energies by +0.02 eV at +2, +0.04 eV at +1 and +0.06 eV at 0. DD-RSH-CAM wasn't run in that cell, and its energies at those charges are given the same changes. Any other charge takes the change of the nearest one that was repeated without a trapped carrier. Where its own electron is spread and not trapped, that state takes the change of the one without it.", "As the Fermi level rises through the gap, the defect's charge seems to go from +2 to 0. (+2/0) isn't settled, and came out 5.11 eV above the valence-band top and 1.11 eV below the conduction-band bottom. It takes more than one electron at once (negative U), and there the charge +1 lies 0.13 eV higher. No negative state was found to be stable in the gap.", "Counting from the valence-band top, the study from r²SCAN's energies, in HSE06's gap of 4.9 eV, has (+2/+1) at 4.15 eV; (+1/0) at 4.25 eV. That puts (+2/+1) 0.78 eV and (+1/0) 0.68 eV below HSE06's conduction-band bottom. That study's energy at a charge of +1 isn't plain r²SCAN's, whose self-interaction tends to spread a carrier. The trapped electron's energy is taken from its orbital, as calculated in the same structure without that carrier. Not all of that study's levels are settled.", "At a charge of +2, it has 6 O at 1.97 to 2.19 Å, where La had 6 O at 2.41 to 2.49 Å. At a charge of 0, it has 4 O at 1.91 to 2.04 Å, where La had 6 O at 2.41 to 2.49 Å (of which 2 O are now 3.56 to 3.74 Å away), and lies 0.8 Å off the site.", "The defect's own relaxation in DD-RSH-CAM gained 0.05 eV at +2, 0.05 eV at +1 and 0.06 eV at 0. With self-interaction taken out, the study in r²SCAN traps an electron 0.78 eV from the conduction-band bottom, at a charge of +1. Methods can differ by half an eV or more on such a carrier, even on one structure.", "The following capture's numbers are only for information, and aren't settled, since one of its two states isn't counted as stable. At a charge of 0 the defect can capture a hole from the valence-band top, which frees 4.98 eV. The atoms then move, by 13.1 amu^½ Å in mass-weighted distance, and give 1.63 eV to phonons, so the emission peaks at 3.35 eV. Of that relaxation, 0.36 eV is the correction for the cell's size, mostly for the ions' polarisation beyond it. The motion and its forces are only those within the cell. Any error in DD-RSH-CAM's gap passes into these energies. So this capture's relaxation probably includes a step from one well to another, which one pair of parabolas doesn't describe, and no phonon energy, Huang–Rhys factor, barrier or width is given. This capture is at the level (+1/0), 4.98 eV above the valence-band top and 1.24 eV below the conduction-band bottom. That isn't among the levels above, since the state at a charge of +1 misses being stable by 0.13 eV where it comes nearest. In that state, with one unpaired electron and 77% of the atoms' spin on four La, it has 6 O at 1.95 to 2.20 Å, where La had 6 O at 2.41 to 2.49 Å.", "Where Ta has a partly filled d or f shell, its levels are less sure, since its starting structures and spins come from semilocal functionals, and a hybrid too can misplace such a shell. Much of the conduction-band bottom lies on La, whose 4f levels r²SCAN misplaces, so the defect's levels are less sure than usual. No run was made at a negative charge, since the search stops where PBEsol shows no level of the defect's own for more electrons, so such a state isn't ruled out.", "In our tests on oxides of Zn, Cd or main-group metals, DD-RSH-CAM's gap was usually wider than the measured one, in nine of them by 0.7 eV on average. So this gap may be too wide, and levels may lie nearer one edge or both than is given."]}, "run_times": ["HSE06 single point, with a search for lower states, in our DFT code (80 atoms): 20 s on one H100.", "HSE06 relaxation, with a search for lower states, in our DFT code (80 atoms): 20 s on one H100.", "HSE06 band edges of the host in our DFT code (40 atoms): 65 s on 16 vCPUs (Intel Xeon).", "HSE06 relaxation of the host's own cell in our DFT code (40 atoms): 213 s on 8 vCPUs (Intel Xeon).", "HSE06 band edges of the host in our DFT code (40 atoms): 107 s on 8 vCPUs (AMD EPYC).", "HSE06 relaxation, with a search for lower states, in our DFT code, 5 runs (80 atoms): 640 to 1,146 s each on 8 vCPUs (AMD EPYC).", "DD-RSH-CAM single point, with a search for lower states, in our DFT code, 2 runs (80 atoms): 868 to 993 s each on 8 vCPUs (AMD EPYC).", "DD-RSH-CAM relaxation, with a search for lower states, in our DFT code, 5 runs (80 atoms): 792 to 2,586 s each on 8 vCPUs (AMD EPYC).", "DD-RSH-CAM band edges of the host in our DFT code (40 atoms): 56 s on 16 vCPUs (AMD EPYC).", "DD-RSH-CAM relaxation of the host's own cell in our DFT code (40 atoms): 200 s on 8 vCPUs (AMD EPYC).", "DD-RSH-CAM band edges of the host in our DFT code (40 atoms): 292 s on 8 vCPUs (Intel Xeon).", "HSE06 single point, with a search for lower states, in our DFT code (80 atoms): 593 s on 8 vCPUs (AMD EPYC).", "HSE06 single point of a reference in our DFT code, 2 runs (1 to 4 atoms): 27 to 67 s each on 8 vCPUs (AMD EPYC).", "r²SCAN single point, with a search for lower states, in our DFT code, 4 runs (80 atoms): 69 to 144 s each on 8 vCPUs (AMD EPYC).", "r²SCAN single point of a reference in our DFT code, 2 runs (1 to 4 atoms): 4 to 5 s each on 8 vCPUs (AMD EPYC)."]}